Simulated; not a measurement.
{"formula": "LaCo4Zn8", "space_group": "I4/mmm", "property": "magnetic ground state among collinear orders", "method": {"name": "r²SCAN", "program": "dft", "known_error": "On metals of V to Ni other than oxides and halides in our tests, it told rightly whether a magnet has a net moment or is an antiferromagnet in 82 of 96, made strong magnets' net moments 14% too large on average, and gave moments to 13 of 22 that have no magnetic order. Its competing phases and elements may have used any of our builds. Put on one zero, their energies agreed within 0.13 meV per atom in nine of ten, but about one magnetic run in fifty ended in another state."}, "notes": ["The moments are spins alone, and a site's is that within a sphere whose radius is about 0.4 of its atom's shortest bond.", "r²SCAN puts the magnetic metals Cr, Fe and Co too low in energy beside many of their compounds, so one that has been made can seem unstable, most of all where that element is among its competing phases.", "Plain r²SCAN's moments in the antiferromagnetic metals that we tested were about right where the measured ones are large, but 1 to 2 μB too high where those are about 2 μB or less. Plain r²SCAN also gives moments, small or large, to many metals that have no magnetic order."], "caution": "Some of these results are doubtful; see the notes after them.", "structure": {"cell": {"a": 8.836, "c": 4.836}, "sites": [["La", "2a", 0, 0, 0], ["Co", "8f", 0.25, 0.25, 0.25], ["Zn", "8i", 0.351, 0, 0], ["Zn", "8j", 0.2613, 0.5, 0]], "relaxed_in": "r²SCAN", "starting_structure": "a calculated one from the Alexandria database"}, "values": {"magnetic_order": "antiferromagnetic", "kind_of_order_is_decided_in_this_method": false, "net_moment_μB_per_formula_unit": 0.0, "site_moments_μB": {"Co": [1.63, -1.63]}, "list_of_orders": [{"order": "parallel spins", "energy_meV_per_magnetic_atom": 0}, {"order": "spins opposed in none of the Co–Co pairs at 2.43 Å and half at 4.40 Å", "energy_meV_per_magnetic_atom": 1.0}, {"order": "the ground state's order (spins opposed in none of the Co–Co pairs at 2.43 Å and all at 4.40 Å)", "energy_meV_per_magnetic_atom": 11.2}, {"order": "spins opposed in half of the Co–Co pairs at 2.43 Å and half at 4.40 Å", "energy_meV_per_magnetic_atom": 111}, {"order": "spins opposed in all of the Co–Co pairs at 2.43 Å and none at 4.40 Å", "energy_meV_per_magnetic_atom": 216}]}, "ground_state": {"method": "r²SCAN", "program": "dft", "energy_above_hull_meV_per_atom": 65}, "notes_on_the_results": {"notes": ["By their coarse meshes of k-points, the list's energies can be several meV off.", "The magnetic order is undecided, since the lowest states are too close to rank with confidence. One of them has a net moment of 5.6 μB per formula unit, and the values are for another. Spins are parallel out to 2.42 Å, and opposed in all of the Co–Co pairs at 4.42 Å and in none at 4.84 Å. The spins form alternating (110) layers, 3.1 Å apart.", "This is the lowest state found from 12 collinear starts. The list's distances and energies, per Co, are from rougher runs with fewer k-points, on the structure relaxed from parallel spins. With the two compared states relaxed and with the full k-points, this state lies 1.9 meV per Co below parallel spins. The list leaves out further states, from +113 up.", "This order ends lower than in the list, after a relaxation that shifts atoms by up to 0.06 Å."]}}